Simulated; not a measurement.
{"formula": "Sb2Se3", "space_group": "Pnma", "property": "surface energy and band edges", "of": {"face": "(1 0 1)", "termination": "Se, with Se at 0.70 Å beneath it as cut"}, "method": {"name": "r²SCAN+rVV10 on a slab, with HSE06 for the band edges that are marked so", "program": "dft", "known_error": "In our tests on ten faces, ionisation energies were on average 0.4 eV off in HSE06 and 0.8 in r²SCAN, and up to 1.1 and 1.7 too low (MgO), and seven faces' affinities 0.3 and 0.4 eV off on average, and up to 0.9 and 1.2; the surface energy is untested."}, "notes": ["Layers, chains or molecules can stay where the learned potential left them, with forces under the limit, so the outer atoms' moves are unsure.", "The cut isn't flat, but goes round some atoms.", "The cut breaks no bond between nearest neighbours.", "The slab is bare and stoichiometric. A learned potential (PET-OMat) chose its cut and starting positions, from which r²SCAN+rVV10 relaxed it, with its middle held. A reconstruction may have been missed.", "The values leave out spin–orbit coupling.", "The remaining notes are on the crystal's structure and ground state.", "A crystal with this formula and space group has been made, but this one began from another, predicted structure, and needn't have the same arrangement of atoms.", "Without spin–orbit coupling, a narrow gap in r²SCAN+rVV10 of a compound of Sb, Te, Hg or Tl can be too wide as well as too narrow."], "caution": "The crystal's structure or ground state is in some doubt; see the notes after the results.", "structure": {"cell": {"a": 12.557, "b": 3.818, "c": 12.446}, "sites": [["Sb", "4c", 0.0339, 0.25, 0.2383], ["Sb", "4c", 0.2453, 0.25, 0.442], ["Se", "4c", 0.1109, 0.25, 0.961], ["Se", "4c", 0.2403, 0.25, 0.2336], ["Se", "4c", 0.485, 0.25, 0.8837]], "relaxed_in": "r²SCAN+rVV10", "starting_structure": "a calculated one from the Alexandria database", "slab": {"atoms": 60, "thickness_A": 26.5, "surface_cell": {"a": 3.82, "b": 17.68, "gamma": 90.0}}}, "values": {"surface_energy_J_per_m2": 0.21, "ionisation_energy_eV": 5.43, "electron_affinity_eV": 4.82, "ionisation_energy_hse06_eV": 5.59, "electron_affinity_hse06_eV": 4.71, "gap_at_face_eV": 0.61, "tensile_surface_stress_averaged_over_directions_N_per_m": 0.2, "outer_atoms_move_out_from_slab_middle_A": {"Se": -0.07}}, "measured": ["Measured on Sb2Se3 (Pnma): electron affinity 4.15 eV.", "Measured on Sb2Se3 (orthorhombic, Pbnm setting, Pnma): ionisation energy 5.13 eV ((100) face, XPS valence band edge and secondary electron cut-off)."], "ground_state": {"method": "r²SCAN+rVV10", "program": "dft", "energy_above_hull_meV_per_atom": 67, "magnetic_order": "none"}, "notes_on_the_results": {"notes": ["The remaining notes are on the crystal's structure and ground state.", "The crystal lies 67 meV per atom above another structure of this formula, a measured one (COD 1537807) in space group Pnma too but with its atoms arranged differently."]}, "run_times": {"this_property": ["The learned potential PET-OMat, first guess at the structure, which DFT may not use (20 atoms): 12 s on 4 vCPUs (AMD EPYC).", "The learned potential PET-OMat, screening and relaxations of candidate slabs, 3 runs (at most 128 atoms): from 55 s (1 face) to 9.5 min (13 faces) on 16 vCPUs (AMD EPYC), summing to 12 min.", "r²SCAN+rVV10 relaxation in a fixed cell, 6 runs (12 k-points, cell with vacuum): from 18 s (20 atoms, 5 steps) to 76 s (60 atoms, 7 steps) on 16 vCPUs, summing to 4.0 min.", "r²SCAN+rVV10 single point, 10 runs: from 10 s (20 atoms, 72 k-points) to 75 s (60 atoms, 16 k-points, cell with vacuum) on 16 vCPUs, summing to 3.8 min.", "r²SCAN+rVV10 single point, 2 runs (20 atoms, 10 k-points, cell with vacuum): 18 to 25 s each on 4 vCPUs (AMD EPYC).", "r²SCAN+rVV10 single point with band energies, 3 runs (bands at 21 k-points, cell with vacuum): from 44 s (40 atoms, 24 k-points) to 1.9 min (60 atoms, 16 k-points) on 16 vCPUs (AMD EPYC), summing to 3.4 min.", "r²SCAN+rVV10 single point with band energies (20 atoms, 32 k-points, bands at 1 k-point): 19 s on 4 vCPUs (AMD EPYC).", "HSE06 single point with band energies (20 atoms, 32 k-points, bands at 1 k-point): 41 s on 32 vCPUs (AMD EPYC).", "HSE06 single point, 3 runs (cell with vacuum): from 49 s (20 atoms, 10 k-points) to 2.3 min (40 atoms, 5 k-points) on 16 vCPUs (AMD EPYC), summing to 4.0 min.", "Together these used 7.7 vCPU-hours.", "These runs were for 3 cuts of its faces together."]}}